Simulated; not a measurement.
{"material": "amorphous SiO₂/largely crystalline HfO₂ with an oxide layer of 50% Ba and 50% Tl, at 10.9×10¹⁴ cations/cm²", "family": "thinner and thicker dipole layers between amorphous silica and largely crystalline hafnia", "design": {"dopant": "Tl", "codopant": "Ba", "share": 50, "cations": 12}, "added_cations_1e14_per_cm2": {"Ba": 5.44, "Tl": 5.44}, "method": "Learned potentials made this structure. NEP89 quenched the two films, and PET-MAD relaxed them, and then, with every mass set to 25 u, melted the middle of the stack at 5000 K, held it at 3200 K for 4.5 ps, cooled it to 1400 K in 9 ps and then to 100 K, and relaxed it. r²SCAN at 500 eV (PAW, Γ point, dipole correction) then relaxed it for up to 12 steps, towards 0.12 eV/Å. Atoms tagged 0 stayed where the potentials put them, and those tagged 2 moved as one body. The undoped stacks' and crystalline oxides' values were calculated beforehand in the DFT code, with the same PAW files. A threshold shift is the vacuum step of a blank, which is the same stack with a layer of HfO₂, less this stack's. The blank's layer has as many cations as this one. What HSE06 adds to the blank is taken from a blank with eight. No cell was tested for whether bonds still join the silica to the hafnia.", "check_against_measurements": "At this dose the method failed its check. With La, Al and Y, mean shifts from the blank were 0.37 V off, where predicting no shift gives 0.29, though the three came out in the measured order. From the stack with no layer, which wasn't the check's zero, they were 0.20 V off. The measured values were interpolated or scaled from other doses, and the other elements and quantities are unchecked at this one. No measured shift was compared for Ba. No measured shift was compared for Tl.", "limits": "There is no silicon channel, gate metal or fixed charge, and the layer was put at the interface by hand. The potentials have no explicit long-range electrostatics. PET-MAD's energies favour large dipoles more than r²SCAN's do, so it probably exaggerates differences between layers. The slab's free faces can set its gap. The melt's height is fixed by an assumed volume for each oxide, which the added thickness mostly repeats.", "note": "This is one small glass. Its step scatters from glass to glass by 0.6 to 1.2 V, depending on the layer, so only the mean of many is a prediction. A state's shares are as the DFT code divides it among the atoms, and another division would give other shares.", "zero_of_the_shifts": "The blank only adds HfO₂ to HfO₂, which should shift nothing, yet its vacuum step lies 0.41 ± 0.05 V from that of the stack with no layer, for an unknown cause. So the zero of these shifts is unsure by about that much, and those from the blank were mostly more negative than the measured ones.", "threshold_shift_of_all_cells_V": {"mean": -1.543, "standard_error": 0.081, "cells": 124, "mean_from_the_stack_with_no_layer": -1.138}, "r2SCAN": {"vacuum_step_hafnia_less_silica_eV": 0.167, "slab_gap_eV": 2.598, "highest_filled_state_shares": {"O": 0.59, "Si": 0.0, "Hf": 0.03, "Tl": 0.34, "Ba": 0.04}, "lowest_empty_state_shares": {"O": 0.34, "Si": 0.01, "Hf": 0.14, "Tl": 0.43, "Ba": 0.08}, "threshold_shift_V": -1.996, "largest_force_left_eV_per_angstrom": 0.069, "dopants": {"Ba": {"effective_coordination_number": 4.97, "oxygen_bond_angstrom": 2.699, "share_of_its_oxygens_on_Si": 0.65, "share_of_its_oxygens_on_Hf": 0.3}, "Tl": {"effective_coordination_number": 3.41, "oxygen_bond_angstrom": 2.562, "share_of_its_oxygens_on_Si": 0.58, "share_of_its_oxygens_on_Hf": 0.37}}, "Si_O_Si_bridges": 43, "oxygens_on_one_Si": 10, "O_O_bonds": 0}, "structure_from_the_learned_potentials": {"cell_angstrom": [10.5, 10.5, 31.0], "elements": "O Si O O O O Si O O O Si O O O Si O O Si O Si O Si O O O Si O Si Si O Si Si O O O O Si O O O O O Si O O O O O Si Si Si Si O O O O O O O O Si O O Si Si Si O O Si O Si O O Hf O Hf Hf Hf Hf O Hf O Hf Hf O O Hf O Hf O Hf O Hf O O Hf O O O Hf O Hf O O O O O O O O O O Hf O O O O O O O O O O O Hf Hf Hf O Hf O O Hf O O O O Hf O Hf O Hf O O O Tl O O O Ba Ba Ba Ba Tl O Tl O O O O O Ba Tl Ba Tl Tl", "tags": "010100001001101001000101011101000010001111011110110101011011111010010011112211221221121212112222111112212221122121222111122212211112121112222121111111111111111111111", "positions_angstrom": [[2.121, 7.28, 5.302], [7.294, 9.437, 9.539], [10.264, 1.556, 8.037], [3.647, 4.068, 16.086], [2.691, 8.242, 7.792], [8.355, 8.876, 6.857], [4.831, 10.38, 6.186], [0.05, 10.174, 6.076], [3.686, 9.916, 13.672], [6.27, 8.581, 8.425], [0.687, 0.964, 6.813], [9.604, 9.329, 13.349], [1.328, 2.455, 10.075], [10.127, 7.461, 5.673], [10.419, 0.182, 12.88], [0.096, 8.623, 8.089], [5.405, 4.219, 6.452], [5.96, 5.308, 10.144], [1.073, 3.748, 7.642], [0.381, 2.865, 8.796], [3.674, 9.359, 5.607], [8.978, 4.82, 10.277], [3.021, 3.514, 5.779], [7.721, 0.289, 8.854], [0.8, 4.905, 5.318], [3.074, 3.466, 14.728], [4.012, 3.934, 13.437], [2.718, 0.722, 13.703], [0.868, 6.426, 5.886], [1.564, 3.959, 14.385], [1.425, 3.586, 6.067], [3.498, 0.993, 8.408], [4.831, 1.484, 5.712], [4.603, 10.494, 7.778], [5.138, 4.277, 11.1], [6.742, 6.724, 6.695], [9.913, 8.779, 6.627], [4.023, 2.496, 8.01], [3.127, 0.632, 9.936], [8.694, 8.612, 10.044], [6.386, 2.681, 12.897], [9.442, 6.197, 9.607], [6.857, 8.356, 6.939], [9.269, 4.522, 11.793], [0.716, 0.156, 11.378], [9.596, 3.608, 9.376], [7.395, 4.612, 9.881], [1.055, 6.288, 7.505], [9.892, 7.575, 10.337], [6.342, 6.842, 12.695], [1.317, 7.613, 8.394], [4.528, 8.698, 14.498], [0.813, 2.128, 5.664], [9.326, 1.34, 12.857], [2.126, 0.716, 7.556], [6.18, 6.668, 11.044], [2.726, 1.521, 12.259], [6.137, 9.443, 5.943], [6.274, 5.316, 13.268], [1.06, 7.57, 9.986], [9.381, 7.676, 13.329], [7.73, 7.553, 13.127], [10.07, 7.296, 11.912], [5.452, 5.758, 7.065], [5.456, 3.959, 12.722], [3.242, 7.932, 6.274], [4.287, 6.706, 6.458], [5.126, 7.792, 13.199], [4.372, 2.923, 6.467], [5.309, 5.519, 8.672], [1.911, 1.171, 10.908], [6.453, 9.733, 10.905], [7.729, 2.119, 21.973], [7.545, 5.894, 19.987], [2.498, 3.482, 23.677], [4.248, 4.897, 24.163], [4.216, 5.931, 20.556], [9.453, 3.428, 21.521], [4.247, 10.144, 24.176], [6.002, 6.009, 23.882], [5.973, 8.516, 21.549], [9.496, 3.479, 23.681], [0.747, 4.894, 24.163], [2.486, 8.556, 21.505], [9.462, 4.951, 20.076], [2.497, 0.757, 23.88], [9.517, 8.678, 21.625], [4.246, 8.77, 25.648], [0.75, 0.734, 20.106], [7.744, 3.521, 25.635], [4.216, 0.683, 20.152], [5.87, 4.61, 19.94], [9.498, 2.228, 25.265], [2.497, 8.731, 23.693], [4.244, 3.525, 25.633], [0.749, 10.142, 24.176], [9.435, 9.975, 20.119], [4.23, 7.36, 21.985], [0.651, 2.158, 21.611], [0.938, 5.863, 20.048], [7.714, 9.876, 22.098], [7.75, 4.894, 24.166], [0.747, 6.329, 25.693], [7.67, 4.653, 21.965], [4.248, 1.086, 25.693], [5.995, 3.484, 23.679], [5.995, 8.732, 23.693], [0.769, 4.646, 21.977], [7.917, 7.455, 21.252], [0.748, 1.084, 25.694], [0.75, 3.523, 25.633], [2.688, 7.138, 19.986], [2.498, 7.476, 25.272], [5.788, 9.395, 15.212], [7.753, 6.328, 25.696], [9.497, 0.751, 23.885], [6.0, 0.757, 23.882], [5.734, 7.164, 19.972], [0.549, 7.43, 21.28], [0.596, 6.325, 18.204], [6.115, 1.909, 19.947], [9.499, 6.007, 23.878], [9.496, 8.728, 23.691], [4.248, 6.33, 25.692], [6.0, 3.259, 21.555], [7.746, 10.142, 24.178], [5.998, 2.232, 25.263], [0.782, 9.877, 22.035], [2.459, 3.2, 21.522], [9.22, 2.094, 19.916], [2.43, 9.885, 19.994], [2.498, 2.233, 25.262], [4.273, 4.62, 22.074], [2.496, 6.009, 23.877], [4.244, 9.861, 21.911], [8.13, 2.576, 16.409], [7.734, 0.754, 20.528], [7.748, 1.083, 25.698], [9.499, 7.475, 25.272], [0.748, 8.77, 25.648], [6.0, 7.478, 25.274], [6.117, 9.863, 20.065], [7.743, 8.769, 25.649], [0.425, 0.92, 18.156], [1.475, 4.968, 12.096], [1.159, 0.318, 13.95], [2.596, 4.608, 20.032], [2.512, 1.882, 19.937], [6.956, 0.067, 13.374], [7.657, 1.951, 10.504], [5.559, 2.845, 17.432], [5.63, 8.643, 17.713], [2.276, 10.321, 17.074], [9.957, 6.798, 14.507], [10.152, 3.406, 17.74], [4.266, 2.14, 21.705], [4.437, 0.559, 18.178], [3.225, 1.797, 14.792], [3.669, 7.845, 15.511], [7.711, 6.522, 18.188], [1.869, 6.16, 16.023], [4.257, 8.618, 10.529], [8.998, 3.711, 14.231], [8.595, 0.576, 17.405], [9.436, 7.78, 17.249]]}, "structure_after_r2SCAN": {"cell_angstrom": [10.5, 10.5, 31.0], "elements": "O Si O O O O Si O O O Si O O O Si O O Si O Si O Si O O O Si O Si Si O Si Si O O O O Si O O O O O Si O O O O O Si Si Si Si O O O O O O O O Si O O Si Si Si O O Si O Si O O Hf O Hf Hf Hf Hf O Hf O Hf Hf O O Hf O Hf O Hf O Hf O O Hf O O O Hf O Hf O O O O O O O O O O Hf O O O O O O O O O O O Hf Hf Hf O Hf O O Hf O O O O Hf O Hf O Hf O O O Tl O O O Ba Ba Ba Ba Tl O Tl O O O O O Ba Tl Ba Tl Tl", "tags": "010100001001101001000101011101000010001111011110110101011011111010010011112211221221121212112222111112212221122121222111122212211112121112222121111111111111111111111", "positions_angstrom": [[2.121, 7.28, 5.302], [7.263, 9.46, 9.542], [10.264, 1.556, 8.037], [3.338, 4.238, 16.009], [2.691, 8.242, 7.792], [8.355, 8.876, 6.857], [4.831, 10.38, 6.186], [0.05, 10.174, 6.076], [3.575, 9.979, 13.586], [6.27, 8.581, 8.425], [0.687, 0.964, 6.813], [9.543, 9.338, 13.3], [1.308, 2.459, 10.069], [10.127, 7.461, 5.673], [10.359, 0.19, 12.827], [0.096, 8.623, 8.089], [5.405, 4.219, 6.452], [5.937, 5.304, 10.148], [1.073, 3.748, 7.642], [0.381, 2.865, 8.796], [3.674, 9.359, 5.607], [8.948, 4.83, 10.232], [3.021, 3.514, 5.779], [7.655, 0.32, 8.848], [0.8, 4.905, 5.318], [2.879, 3.553, 14.651], [3.918, 3.959, 13.412], [2.622, 0.79, 13.693], [0.868, 6.426, 5.886], [1.383, 3.993, 14.215], [1.425, 3.586, 6.067], [3.498, 0.993, 8.408], [4.831, 1.484, 5.712], [4.603, 10.494, 7.778], [5.063, 4.307, 11.082], [6.742, 6.724, 6.695], [9.913, 8.779, 6.627], [4.023, 2.496, 8.01], [3.12, 0.652, 9.937], [8.679, 8.655, 10.004], [6.306, 2.713, 12.849], [9.363, 6.224, 9.557], [6.857, 8.356, 6.939], [9.254, 4.54, 11.744], [0.7, 0.141, 11.347], [9.591, 3.633, 9.331], [7.36, 4.586, 9.881], [1.055, 6.288, 7.505], [9.843, 7.583, 10.305], [6.252, 6.866, 12.678], [1.317, 7.613, 8.394], [4.349, 8.715, 14.404], [0.813, 2.128, 5.664], [9.262, 1.342, 12.759], [2.126, 0.716, 7.556], [6.151, 6.676, 11.025], [2.657, 1.586, 12.25], [6.137, 9.443, 5.943], [6.174, 5.343, 13.256], [1.02, 7.556, 9.977], [9.282, 7.696, 13.286], [7.629, 7.592, 13.114], [9.978, 7.3, 11.878], [5.452, 5.758, 7.065], [5.362, 3.985, 12.702], [3.242, 7.932, 6.274], [4.287, 6.706, 6.458], [5.002, 7.806, 13.124], [4.372, 2.923, 6.467], [5.309, 5.519, 8.672], [1.887, 1.177, 10.902], [6.43, 9.734, 10.914], [7.015, 2.417, 21.818], [6.835, 6.174, 19.874], [1.759, 3.776, 23.526], [3.51, 5.191, 24.012], [3.493, 6.209, 20.406], [8.735, 3.714, 21.371], [3.509, 10.438, 24.026], [5.264, 6.303, 23.732], [5.246, 8.799, 21.419], [8.758, 3.773, 23.53], [0.009, 5.188, 24.012], [1.758, 8.818, 21.36], [8.742, 5.224, 19.922], [1.759, 1.051, 23.73], [8.78, 8.947, 21.488], [3.508, 9.064, 25.498], [0.034, 0.983, 20.03], [7.005, 3.815, 25.485], [3.496, 0.963, 20.016], [5.162, 4.886, 19.784], [8.76, 2.522, 25.114], [1.758, 9.025, 23.542], [3.506, 3.819, 25.483], [0.01, 10.436, 24.026], [8.698, 10.249, 19.99], [3.494, 7.636, 21.838], [-0.082, 2.443, 21.491], [0.214, 6.132, 19.888], [6.985, 10.166, 21.957], [7.011, 5.188, 24.016], [0.009, 6.623, 25.543], [6.938, 4.951, 21.809], [3.51, 1.38, 25.542], [5.256, 3.778, 23.528], [5.257, 9.026, 23.542], [0.042, 4.937, 21.813], [7.188, 7.735, 21.137], [0.01, 1.378, 25.544], [0.012, 3.817, 25.483], [1.964, 7.411, 19.834], [1.76, 7.77, 25.122], [5.596, 9.396, 15.146], [7.015, 6.622, 25.546], [8.759, 1.045, 23.735], [5.261, 1.051, 23.732], [5.026, 7.435, 19.852], [-0.187, 7.722, 21.094], [-0.056, 6.536, 18.01], [5.397, 2.181, 19.813], [8.761, 6.301, 23.728], [8.757, 9.022, 23.541], [3.509, 6.624, 25.542], [5.272, 3.55, 21.408], [7.008, 10.436, 24.028], [5.26, 2.526, 25.113], [0.053, 10.166, 21.874], [1.734, 3.486, 21.379], [8.527, 2.362, 19.754], [1.71, 10.142, 19.848], [1.76, 2.527, 25.112], [3.54, 4.904, 21.919], [1.758, 6.303, 23.727], [3.513, 10.142, 21.753], [7.75, 2.614, 16.169], [7.019, 1.034, 20.397], [7.01, 1.377, 25.548], [8.761, 7.769, 25.122], [0.01, 9.064, 25.498], [5.261, 7.772, 25.123], [5.415, 10.14, 19.94], [7.005, 9.063, 25.499], [-0.22, 1.048, 18.031], [1.44, 5.009, 11.992], [1.064, 0.37, 13.919], [1.869, 4.881, 19.874], [1.769, 2.143, 19.82], [6.894, 0.122, 13.469], [7.699, 1.944, 10.567], [5.141, 2.917, 17.291], [5.133, 8.836, 17.633], [1.639, 10.27, 17.136], [9.834, 6.791, 14.452], [9.632, 3.473, 17.641], [3.546, 2.428, 21.55], [3.74, 0.791, 18.049], [3.085, 1.884, 14.784], [3.409, 7.882, 15.356], [7.067, 6.861, 18.092], [1.52, 6.257, 15.999], [4.234, 8.632, 10.553], [8.883, 3.765, 14.189], [8.064, 0.628, 17.3], [8.842, 7.897, 16.972]]}, "run_times": ["melt and quench of 2 cells with the learned potential PET-MAD, 64 runs (165 atoms): 3,746 to 5,618 s each on 4 vCPUs (AMD EPYC).", "r²SCAN relaxation, 124 runs (165 atoms): 135 to 843 s each on 16 vCPUs (AMD EPYC, Intel Xeon).", "HSE06 single point, 4 runs (165 atoms): 507 to 550 s each on 16 vCPUs (AMD EPYC)."]}